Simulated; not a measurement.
{"formula": "C20H6F10N2", "space_group": "P-1", "property": "band gap", "method": {"name": "HSE06, without phonons or spin–orbit coupling, but for the values that name the coupling", "program": "dft", "known_error": ""}, "notes": ["HSE06's band edges were sought on its k-mesh, at points where the ground state's bands lie at or near their edges, and where its own levels pointed to a narrower gap. So a place that symmetry doesn't fix is usually taken from those bands, and is only rough.", "Coordinates of k are in the reciprocal axes of the conventional cell."], "values": {"band_gap_eV": 2.53, "gap_type": "indirect", "valence_top_at": "zone-boundary point k = (0.5, −0.5, 0.5)", "conduction_bottom_at": "zone-boundary point k = (0.5, 0, −0.5)", "least_direct_gap_eV": 2.64, "least_direct_gap_at": "near k = (−0.51, 0.11, 0.15)", "band_gap_with_spin_orbit_eV": 2.53}, "structure": {"cell": {"a": 5.735, "b": 7.78, "c": 9.871, "alpha": 111.59, "beta": 99.53, "gamma": 96.3}, "sites": [["C", "2i", 0.0423, 0.3582, 0.2042], ["C", "2i", 0.1847, 0.6939, 0.2379], ["C", "2i", 0.2238, 0.5277, 0.255], ["C", "2i", 0.2661, 0.0061, 0.9368], ["C", "2i", 0.3221, 0.8357, 0.9388], ["C", "2i", 0.3644, 0.8513, 0.2906], ["C", "2i", 0.3613, 0.3138, 0.6193], ["C", "2i", 0.4062, 0.1527, 0.6401], ["C", "2i", 0.442, 0.1665, 0.9962], ["C", "2i", 0.4557, 0.5312, 0.3291], ["H", "2i", 0.091, 0.2541, 0.2483], ["H", "2i", 0.085, 0.0143, 0.8904], ["H", "2i", 0.401, 0.2986, 0.9944], ["N", "2i", 0.1588, 0.6663, 0.886], ["F", "2i", 0.0314, 0.2901, 0.8243], ["F", "2i", 0.1442, 0.3181, 0.5492], ["F", "2i", 0.2322, 0.0031, 0.5932], ["F", "2i", 0.3169, 1.0097, 0.2786], ["F", "2i", 0.4927, 0.6204, 0.6479]], "relaxed_in": "r²SCAN+rVV10", "starting_structure": "a measured one from the Crystallography Open Database"}, "ground_state": {"method": "r²SCAN+rVV10", "program": "dft", "energy_above_hull_meV_per_atom": 364, "band_gap_eV": 1.93, "magnetic_order": "none"}, "notes_on_the_results": {"notes": ["Spin–orbit coupling doesn't change the gap in r²SCAN on this structure, and so is taken not to change HSE06's.", "The remaining notes are on the crystal's structure and ground state.", "Its volume ends 8% smaller than in the measured structure from which it began. The calculation leaves out thermal and zero-point expansion."]}, "run_times": {"this_property": ["HSE06 single point with band energies (38 atoms, 30 k-points, bands at 8 k-points): 49 s on 32 vCPUs (Intel Xeon).", "r²SCAN single point, 2 runs (38 atoms): 5 s (30 k-points) and 16 s (112 k-points) on 16 vCPUs.", "r²SCAN single point with band energies, 3 runs (38 atoms, 30 k-points): from 8 s (bands at 30 k-points) to 19 s (bands at 118 k-points) on 16 vCPUs, summing to 39 s.", "r²SCAN+SOC single point with band energies (38 atoms, 30 k-points, with a search for the band edges over many further k-points): 20 s on 16 vCPUs (AMD EPYC).", "Together these used 47 vCPU-minutes.", "Of these, the runs added for a study of the band edges with spin–orbit coupling (methods run: r²SCAN, r²SCAN+SOC) used 21 vCPU-minutes.", "A calculation may also rest on runs that weren't added for it."]}}